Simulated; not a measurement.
{"formula": "Na2PbO2", "space_group": "Pbcn", "property": "Bader charges", "method": {"name": "r²SCAN, with Bader's analysis of the density", "program": "our DFT code", "known_error": "In our tests on over 100 crystals, our DFT code's and VASP's mean charges of an element differed by 0.01 e in the median, and by about 0.3 e at most, in perchlorates, where our DFT code's match a calculation with all the electrons."}, "notes": ["Sites are numbered by element in the order of the structure's list, and are given only where an element's atoms differ by 0.05 e or more.", "A Bader charge is not an oxidation state: in a salt it's usually smaller, and in an alloy it also counts how the atoms share the space.", "Our own script averages the atoms' charges, and gives any maximum of the density on a bond between two like atoms of a non-metal or metalloid to those atoms.", "The values leave out spin–orbit coupling.", "The remaining notes are on the crystal's structure and ground state.", "The gap in r²SCAN is typically 20 to 30% too narrow, by our tests."], "caution": "The crystal's structure or ground state is in some doubt; see the notes after the results.", "structure": {"cell": {"a": 16.845, "b": 6.886, "c": 5.947}, "sites": [["Na", "4c", 0, 0.1217, 0.25], ["Na", "4c", 0, 0.6275, 0.25], ["Na", "8d", 0.1351, 0.3724, 0.083], ["Pb", "8d", 0.1622, 0.1359, 0.5673], ["O", "8d", 0.0857, 0.3535, 0.4358], ["O", "8d", 0.0965, 0.1021, 0.8898]], "relaxed_in": "r²SCAN", "starting_structure": "a calculated one from the Materials Project"}, "values": {"mean_charges_e": {"Na": 0.86, "Pb": 0.99, "O": -1.35}, "charges_of_unlike_sites_e": {"O1": -1.39, "O2": -1.31}, "mean_basin_volumes_Å3": {"Na": 9.0, "Pb": 31.8, "O": 18.2}}, "ground_state": {"method": "r²SCAN", "program": "our DFT code", "energy_above_hull_meV_per_atom": 0, "magnetic_order": "none"}, "notes_on_the_results": {"notes": ["The remaining notes are on the crystal's structure and ground state.", "Learned potentials relaxed some other structures of this formula and put them higher, and DFT didn't calculate them, so one may still be lower."]}, "run_times": {"this_property": ["Our DFT code, r²SCAN single point with Bader charges (40 atoms, 60 k-points): 25 s on 16 vCPUs (AMD EPYC)."]}}